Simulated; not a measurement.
{"formula": "Ti2Ni", "space_group": "Fd-3m", "property": "relaxed structure and formation energy", "method": {"name": "r²SCAN", "program": "dft", "known_error": "On alloys and other crystals with few anions or none in our tests, it missed measured formation enthalpies by 0.05 eV per atom and volumes by 1.5% on average."}, "notes": ["A learned potential took the relaxation's first steps, and DFT finished it. No distortion of lower symmetry was looked for, except any that an order of spins or orbitals brings, so the crystal may be unstable against one.", "The hull is built from a list of measured and predicted phases of these elements, in the same method. Most of those were relaxed by a learned potential and then loosely by DFT, which in a few left the potential's cell as it was.", "In our tests the cohesive energies of 22 transition metals missed by 0.4 eV per atom on average, and a compound carries its elements' errors in proportion.", "The states at the Fermi level are averaged over about 0.1 eV.", "A label such as Ti1 counts that element's sites, in the structure's order.", "The formation energy is relative to ω-Ti (lower in r²SCAN than its usual form) and ferromagnetic fcc Ni."], "caution": "Some of these results are doubtful; see the notes after them.", "structure": {"origin_choice": 2, "cell": {"a": 11.24}, "sites": [["Ti", "16c", 0, 0, 0], ["Ti", "48f", 0.4385, 0.125, 0.125], ["Ni", "32e", 0.2165, 0.2165, 0.2165]], "relaxed_in": "r²SCAN", "before_relaxation": {"source": "a measured one from the Crystallography Open Database", "space_group": "Fd-3m", "origin_choice": 2, "cell": {"a": 11.319}, "sites": [["Ti", "16c", 0, 0, 0], ["Ti", "48f", 0.436, 0.125, 0.125], ["Ni", "32e", 0.213, 0.213, 0.213]]}}, "values": {"formation_energy_eV_per_atom": -0.28, "energy_above_hull_meV_per_atom": 0, "cohesive_energy_eV_per_atom": 4.95, "band_gap_eV": 0.0, "states_at_fermi_level_per_eV_per_atom": 1.07, "unenhanced_sommerfeld_coefficient_mJ_per_K2_per_mol_of_atoms": 2.52, "density_g_per_cm3": 5.78, "volume_Å3_per_atom": 14.79, "magnetic_order": "ferromagnetic", "kind_of_order_is_decided_in_this_method": false, "net_moment_μB_per_formula_unit": 0.27, "dimensions_of_bonding": 3, "is_polar": false, "nearest_neighbours_Å": {"Ti–Ni": 2.49}, "neighbours": {"Ti1": "6 Ni at 2.49 Å and 6 Ti at 2.90 Å [icosahedron]", "Ti2": "4 Ni (2 at 2.54 and 2 at 2.89 Å, the nearest two 166° apart) and 10 Ti (2 at 2.90, 4 at 2.96 and 4 at 2.99 Å)", "Ni": "9 Ti (3 at 2.49, 3 at 2.54 and 3 at 2.89 Å) and 3 Ni at 2.91 Å [icosahedron]"}, "lowest_mixture_of_other_formulas": [{"formula": "Ti11Ni4", "space_group": "P4_2/mnm", "share_of_atoms": 0.714, "formation_energy_eV_per_atom": -0.219, "structure_is_from": "OQMD"}, {"formula": "TiNi", "space_group": "Cmcm", "share_of_atoms": 0.286, "formation_energy_eV_per_atom": -0.4, "structure_is_from": "the Materials Project"}], "energy_above_that_mixture_meV_per_atom": -10}, "measured": ["Measured at an unlisted temperature: a = 11.319 Å (Transactions of the Metallurgical Society of AIME 227, 674, 1963; COD 1527848). The relaxed volume is 2.1% smaller. In the measured cell, the relaxed fractional coordinates put every atom within 0.07 Å of its measured place.", "The measured enthalpy of formation is −0.262 ± 0.018 eV per atom, by solution calorimetry, taken here to be of the form with space group Fd-3m (quoted by Gąsior and Dębski, Archives of Metallurgy and Materials, 2012).", "A measured enthalpy of formation is usually for about 298 K, and from the elements in their standard states. It includes zero-point motion and the heat that the compound and its elements take up from 0 K, which a calculated formation energy leaves out.", "Measured: formation enthalpy -20 kcal/mol (298 K).", "Measured: formation enthalpy -20 kcal/mol, or -0.289 eV/atom (298 K).", "Measured: volume 14.94 Å³/atom (diffraction).", "Measured: volume 15.11 Å³/atom (diffraction)."], "notes_on_the_results": {"notes": ["Another structure of this formula, one built by analogy with a form of Ti₂Pd, in space group I4/mmm, is level with the crystal, and its volume is about 2% smaller.", "The magnetic order is undecided, since the lowest states are too close to rank with confidence. DFT often gives a metal weak moments that the real one lacks, so this one's may not be real."]}, "run_times": {"relaxation_and_ground_state": ["r²SCAN single point, 7 runs (24 atoms): from 19 s (5×5×5 k-mesh, light settings) to 1.7 min (128 k-points, spin-polarised, light settings) on 4 vCPUs, summing to 8.8 min.", "r²SCAN single point, 6 runs: from 16 s (24 atoms, 7×7×7 k-mesh) to 14 min (24 atoms, 5×5×5 k-mesh, spin-polarised, light settings) on 16 vCPUs, summing to 39 min.", "r²SCAN relaxation, 2 runs (24 atoms, 5×5×5 k-mesh, spin-polarised, 7 steps): 2.3 to 2.9 min each on 16 vCPUs (Intel Xeon).", "r²SCAN single point with band energies (24 atoms, 7×7×7 k-mesh, bands at 47 k-points, spin-polarised): 88 s on 16 vCPUs (AMD EPYC).", "Together these used 13 vCPU-hours."]}}